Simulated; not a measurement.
{"formula": "K2NaIrO4", "space_group": "I-4", "property": "electric field gradients and quadrupole couplings", "method": {"name": "r²SCAN", "program": "dft", "known_error": "These runs use the DFT code's usual PAW data, as the ground state did."}, "notes": ["The gradients are for atoms at rest. Vzz is the tensor's principal value of largest size. A coupling is the size of eQVzz/h, for the isotope's tabulated quadrupole moment Q (Stone, IAEA, INDC(NDS)-0833, 2021). A site's number counts its element's sites in the structure's order.", "Spin–orbit coupling is left out, which can move the gradients at and beside Ir. In our tests it moved some heavy elements' by next to nothing, and Bi's in Bi₂Se₃ by over half.", "The gradients are those of the magnetic state, whose order, uneven filling of the orbitals or slight distortion can give a site a gradient or an asymmetry that the structure's symmetry forbids. Where it makes a site's atoms differ, the largest is given. An NQR line leaves out the hyperfine field of that order, which would split it.", "The gradient at Ir depends on how its open d shell is filled, which spin–orbit coupling, left out here, can change. In our tests on four salts of Fe with nearly degenerate d orbitals, the splittings were mostly 1.6 to 3 times too large.", "The remaining notes are on the crystal's structure and ground state.", "The magnetic orders were compared without spin–orbit coupling, which is strong on Ir, and can change which is lowest.", "r²SCAN can choose the wrong magnetic order, or give one to a crystal that really has none."], "caution": "The crystal's structure or ground state is in some doubt; see the notes after the results.", "values": {"sites": {"K1": {"Vzz_1e21_V_per_m2": -1.19, "asymmetry": 0.0, "isotope": "39K", "quadrupole_coupling_size_MHz": 1.74, "highest_NQR_line_MHz": 0.87}, "K2": {"Vzz_1e21_V_per_m2": 3.98, "asymmetry": 0.0, "isotope": "39K", "quadrupole_coupling_size_MHz": 5.8, "highest_NQR_line_MHz": 2.9}, "Na": {"Vzz_1e21_V_per_m2": -0.34, "asymmetry": 0.0, "isotope": "23Na", "quadrupole_coupling_size_MHz": 0.85, "highest_NQR_line_MHz": 0.425}, "Ir": {"Vzz_1e21_V_per_m2": 21.8, "asymmetry": 0.0, "Vzz_axis": "along c", "isotope": "191Ir", "quadrupole_coupling_size_MHz": 431, "highest_NQR_line_MHz": 215}, "O": {"Vzz_1e21_V_per_m2": 2.72, "asymmetry": 0.55, "isotope": "17O", "quadrupole_coupling_size_MHz": 1.68, "highest_NQR_line_MHz": 0.48}}}, "structure": {"cell": {"a": 6.186, "c": 6.977}, "sites": [["K", "2a", 0, 0, 0], ["K", "2c", 0, 0.5, 0.25], ["Na", "2b", 0, 0, 0.5], ["Ir", "2d", 0, 0.5, 0.75], ["O", "8g", 0.1638, 0.252, 0.7213]], "relaxed_in": "r²SCAN", "starting_structure": "a calculated one from the Alexandria database"}, "ground_state": {"method": "r²SCAN", "program": "dft", "energy_above_hull_meV_per_atom": 85, "magnetic_order": "ferromagnetic"}, "notes_on_the_results": {"notes": ["By Löwdin's projections in the DFT code, Ir's d orbitals hold 6.84 electrons, and dxy + dx²−y² − (dxz + dyz)/2 − dz² is −1.15, with z along the axis of Vzz. These counts move charge from anions to cations, so they compare only between sites with like neighbours, and to about 0.03 electron. A positive imbalance makes Vzz more positive, but uneven p orbitals, which aren't counted, often outweigh it.", "The gradient at Ir is less sure than the known error says.", "The remaining notes are on the crystal's structure and ground state.", "Without a U, the gap in r²SCAN of a compound with moments on an open d shell can be several times too narrow.", "We don't give the band gap with spin–orbit coupling, which is in doubt."]}, "run_times": {"this_property": ["r²SCAN single point with electric field gradients (8 atoms, 432 k-points, spin-polarised): 48 s on 4 vCPUs (Intel Xeon).", "r²SCAN single point (8 atoms, 432 k-points, spin-polarised): 87 s on 4 vCPUs (Intel Xeon).", "Together these used 9.0 vCPU-minutes."]}}